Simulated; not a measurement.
{"series": "Guests making the same hops into vacancies of amorphous Ru₈₀P₂₀, in which only the guest changes", "guest": "V", "host": "amorphous Ru₈₀P₂₀", "what": "One V atom on a site of Ru, hopping into a vacancy of that site's element beside it. A real glass needn't diffuse by vacancies, which can close up, above all when it's warm.", "method": "Plane-wave PAW DFT in our DFT code, in neutral cells at the host's own lattice, with a Gaussian smearing of 0.1 eV and no vibrational terms. r²SCAN relaxed the atoms to about 0.025 eV/Å, and ran climbing-image elastic bands to 0.06, at the one k-point (¼, ¼, ¼) and without the program's default test that a top has only one unstable direction. Its energies are single points with a search for lower electronic states, on a shifted 2×2×2 mesh, with a smooth cutoff centred on 510 eV, and are extrapolated to no smearing. PBEsol and RPBE have the same structures, scaled to the host's volume in that functional, with no relaxation or search of their own, so a very low barrier can come out negative. They start from r²SCAN's state, or for a foreign guest from V to Ni afresh, with a moment on it.", "search": "The learned potential PET-MAD-S 1.6 tried 96 random vacancies, each with up to three of its nearest like atoms. 89 stayed open at both ends of a hop with a barrier, and each took its easiest such hop. r²SCAN ran 12 of them for the host's own atom, and these are among those that it confirmed. So they aren't a fair sample of all its sites, and probably favour that atom over a guest. A guest starts from that atom's band. The potential also relaxed three bowed paths for it, and r²SCAN ran the lowest that went another way, if that was about as low. Other neighbours' hops, and the vacancy's way back round the guest, weren't tried.", "definitions": "The substitution energy is that of exchanging a host atom for the guest, with both elements as reservoirs. It and the binding count from any lower state to which the host relaxed once its atom was put back (host_settled_by_eV). A vacancy's formation energy is against its own element too. The binding is positive where the guest makes the vacancy cheaper to form. The barrier is the path's top over its start. The activation over the host's own atom is the guest's barrier, less that atom's on the same hop and less the binding. An element's reference is its crystal, relaxed in each functional: body-centred cubic V; hexagonal close-packed Ru. A rate is (kT/h) exp(−barrier/kT), with that prefactor assumed, for a guest that is already at the start. It ignores the hop back, and so is no rate of diffusion. Neighbours lie within 0.45 Å of the sum of the two covalent radii. Charges and volumes are Bader's, and are null where the program warned of unstable basins at or beside the guest, and for Be, whose charges proved erratic. Moments are Hirshfeld's, and in a host that is otherwise no magnet a small one on the cell alone may be an artefact. atoms_near lists those within 3.6 Å of the guest, by their x, y and z from it in Å. band is at the one k-point, and gives each image's distance of the guest from its start in Å, and its energy in eV. Of the other bands, an unfinished one was usually stopped as too high, so its top is no saddle, and one to no well ends under 0.05 eV below its top. band's_warnings are the program's own codes. estimated_change_at_a_relaxed_volume_eV comes from the pressures and the bulk modulus, and isn't included in any value.", "lab_check": "This missed its check. In 16 cases in Pd–Cu–Si and Fe–Ni–B glasses, changes between guests in the main method's mean activation over the host's own atom were set against those in measured activation energies of diffusion (as tabulated by Faupel et al., Rev. Mod. Phys., 2003). They were off by a mean of 0.92 eV, or 105% of their measured size, and 20 of the 45 over 0.3 eV had the right sign. No barrier, binding, substitution energy or vacancy's energy was checked by itself.", "known_errors": "Sites differ, and one guest's barriers in one host scatter by a median 60% of their mean. A missed path leaves a barrier too high. Twice as many bowed paths from another seed moved 48 barriers by a mean of 0.000 eV (0.0% of their mean size). Going from the one k-point to the mesh moved 1309 barriers of voids and vacancies by a mean of 0.05 eV (5% of their mean size), and a 3×3×3 mesh then moved 16 voids' barriers by a mean of 0.02 eV (1% of their mean size). VASP's r²SCAN, on the same structures, differed from 23 barriers by a mean of 0.005 eV (0.5% of their mean size). The test of a top's order left 13 voids' barriers unchanged, 12 of them in metallic glasses. Three more, in trial cells of nitrides, gave no comparison, as the repeat found a lower start. No larger cell was tried.", "the_host": {"cells": "3 periodic cells with no surface, chosen from four or five for a low energy and no strong Bragg peak, though so small a cell can be partly ordered or demixed. Learned potentials quenched them from the melt (NEP89, under 1 GPa, at about 2 and 40 K/ps). The learned PET-MAD-S 1.6 annealed each briefly and kept whichever of 500 or more local disturbances, swaps of unlike atoms among them, lowered it, and r²SCAN relaxed it to about zero stress. Such a glass can still settle further, and a deposited film can be more porous, less pure or crystalline.", "atoms_in_a_cell": {"P": 20, "Ru": 80}, "in_r²SCAN_without_spin": {"density_g_cm3": 10.66, "one_cell's_rough_bulk_modulus_GPa": 290, "states_at_the_Fermi_level_per_eV_and_atom": 0.82, "mean_Bader_charges_e": {"P": -0.18, "Ru": 0.04}}}, "over_the_hops": {"on_Ru_sites": {"substitution_energy_eV": {"count": 4, "mean": {"r²SCAN": -1.19, "PBEsol": -1.12, "RPBE": -1.07}, "r²SCAN's_range": [-1.31, -1.08], "r²SCAN's_standard_error": 0.06, "methods'_agreement_beyond_0.05_eV": {"on_each_member's_sign": {"agree": 4, "disagree": 0}, "on_each_pair's_order": {"agree": 4, "disagree": 0, "too_close_to_tell": 2}}}, "binding_to_the_vacancy_eV": {"count": 4, "mean": {"r²SCAN": 0.0, "PBEsol": 0.0, "RPBE": -0.01}, "r²SCAN's_range": [-0.17, 0.14], "r²SCAN's_standard_error": 0.07, "methods'_agreement_beyond_0.05_eV": {"on_each_member's_sign": {"agree": 3, "disagree": 0, "too_close_to_tell": 1}, "on_each_pair's_order": {"agree": 5, "disagree": 0, "too_close_to_tell": 1}}}, "barrier_eV": {"count": 4, "mean": {"PBEsol": 0.7, "RPBE": 0.68}, "r²SCAN's_range": [0.33], "r²SCAN's_standard_error": 0.26, "methods'_agreement_beyond_0.05_eV": {"on_each_member's_sign": {"agree": 4, "disagree": 0}, "on_each_pair's_order": {"agree": 5, "disagree": 0, "too_close_to_tell": 1}}}, "activation_over_the_host's_own_atom_eV": {"count": 4, "mean": {"r²SCAN": -0.24, "PBEsol": -0.27, "RPBE": -0.23}, "r²SCAN's_range": [-0.51, -0.12], "r²SCAN's_standard_error": 0.09, "methods'_agreement_beyond_0.05_eV": {"on_each_member's_sign": {"agree": 4, "disagree": 0}, "on_each_pair's_order": {"agree": 3, "disagree": 1, "too_close_to_tell": 2}}}}}, "hops": [{"hop": 1, "cell": 1, "between_sites_of": "Ru", "end_over_start_eV": {"r²SCAN": 0.24, "PBEsol": 0.15, "RPBE": 0.16}, "substitution_energy_eV": {"r²SCAN": -1.31, "PBEsol": -1.22, "RPBE": -1.18}, "binding_to_the_vacancy_eV": {"r²SCAN": -0.05, "PBEsol": -0.06, "RPBE": -0.05}, "activation_over_the_host's_own_atom_eV": {"r²SCAN": -0.12, "PBEsol": -0.23, "RPBE": -0.14}, "barrier_of_the_host's_own_atom_eV": {"PBEsol": 1.78, "RPBE": 1.57}, "vacancy's_formation_energy_with_no_guest_eV": {"r²SCAN": 1.56, "PBEsol": 1.79, "RPBE": 1.5}, "log10_of_the_hop's_rate_per_s": {"100 °C": {"r²SCAN": -7.5, "PBEsol": -7.2, "RPBE": -5.7, "spread": 1.8}, "400 °C": {"r²SCAN": 1.9, "PBEsol": 2.0, "RPBE": 2.8, "spread": 0.9}}, "in_r²SCAN": {"with_no_vacancy": {"distance_from_the_site_Å": 0.3, "neighbours": {"P": {"count": 1, "shortest_Å": 2.53, "mean_Å": 2.53}, "Ru": {"count": 11, "shortest_Å": 2.5, "mean_Å": 2.75}}, "charge_e": 1.19, "volume_Å³": 9.3, "moment_μB": 0.0}, "at_the_start": {"neighbours": {"P": {"count": 1, "shortest_Å": 2.54, "mean_Å": 2.54}, "Ru": {"count": 10, "shortest_Å": 2.48, "mean_Å": 2.74}}, "charge_e": 1.18, "volume_Å³": 9.8, "moment_μB": 0.0}, "at_the_top": {"neighbours": {"P": {"count": 2, "shortest_Å": 2.47, "mean_Å": 2.59}, "Ru": {"count": 8, "shortest_Å": 2.4, "mean_Å": 2.78}}, "charge_e": 1.18, "volume_Å³": 10.1, "moment_μB": 0.0}, "moving_most_across_the_top": "the guest", "at_the_end": {"neighbours": {"P": {"count": 2, "shortest_Å": 2.49, "mean_Å": 2.53}, "Ru": {"count": 10, "shortest_Å": 2.5, "mean_Å": 2.74}}, "charge_e": 1.18, "volume_Å³": 9.7, "moment_μB": 0.0}, "jump_Å": 2.44, "neighbours_left_behind": 6, "other_atoms_that_moved_over_1_Å": [], "band": [[0.0, 0.0], [0.2, 0.14], [0.7, 0.72], [1.4, 1.45], [1.9, 0.84], [2.4, 0.19], [2.4, 0.33], [2.4, 0.36], [2.4, 0.3]], "band's_warnings": ["neb_end_point"], "moved_with_spin": true, "rise_in_the_cell's_pressure_from_start_to_top_GPa": 0.37, "estimated_change_at_a_relaxed_volume_eV": {"barrier": 0.01}}}, {"hop": 2, "cell": 1, "between_sites_of": "Ru", "barrier_eV": {"r²SCAN": 0.53, "RPBE": 0.46}, "end_over_start_eV": {"r²SCAN": 0.14, "PBEsol": 0.03, "RPBE": 0.06}, "substitution_energy_eV": {"r²SCAN": -1.27, "PBEsol": -1.18, "RPBE": -1.15}, "binding_to_the_vacancy_eV": {"r²SCAN": 0.14, "PBEsol": 0.09, "RPBE": 0.1}, "activation_over_the_host's_own_atom_eV": {"r²SCAN": -0.17, "PBEsol": -0.15, "RPBE": -0.14}, "barrier_of_the_host's_own_atom_eV": {"r²SCAN": 0.57, "PBEsol": 0.5, "RPBE": 0.5}, "vacancy's_formation_energy_with_no_guest_eV": {"r²SCAN": 1.53, "PBEsol": 1.74, "RPBE": 1.46}, "log10_of_the_hop's_rate_per_s": {"100 °C": {"r²SCAN": 5.7, "PBEsol": 7.0, "RPBE": 6.6, "spread": 1.3}, "400 °C": {"r²SCAN": 9.2, "PBEsol": 9.9, "RPBE": 9.7, "spread": 0.7}}, "in_r²SCAN": {"with_no_vacancy": {"distance_from_the_site_Å": 0.1, "neighbours": {"Ru": {"count": 11, "shortest_Å": 2.47, "mean_Å": 2.7}}, "charge_e": 1.17, "volume_Å³": 9.4, "moment_μB": 0.0}, "at_the_start": {"neighbours": {"Ru": {"count": 10, "shortest_Å": 2.45, "mean_Å": 2.73}}, "charge_e": 1.18, "volume_Å³": 10.7, "moment_μB": 0.0, "cell's_moment_μB": 0.8}, "at_the_top": {"neighbours": {"P": {"count": 1, "shortest_Å": 2.57, "mean_Å": 2.57}, "Ru": {"count": 9, "shortest_Å": 2.54, "mean_Å": 2.88}}, "charge_e": 1.2, "volume_Å³": 11.4, "moment_μB": 1.4, "cell's_moment_μB": 0.0, "moment's_size_in_each_method_μB": {"r²SCAN": 1.4, "PBEsol": 0.0, "RPBE": 0.3}, "atoms_near": "Ru -0.54 -1.62 1.88; P 0.20 0.11 -2.56; Ru 0.36 0.77 2.49; Ru -1.15 1.79 -1.71; Ru 0.47 2.73 0.17; Ru 0.47 -2.00 -1.89; Ru -1.81 -2.24 -0.39; Ru 2.28 -0.80 1.74; P 0.27 -3.18 0.21; Ru 1.66 1.86 -2.07; Ru -2.96 -0.06 -1.53; Ru -2.97 1.77 0.27; Ru 2.47 -2.49 -0.29; Ru -2.27 0.07 2.74; Ru 3.55 0.17 -0.36"}, "moving_most_across_the_top": "the guest", "at_the_end": {"neighbours": {"P": {"count": 1, "shortest_Å": 2.55, "mean_Å": 2.55}, "Ru": {"count": 11, "shortest_Å": 2.51, "mean_Å": 2.86}}, "charge_e": 1.21, "volume_Å³": 10.8, "moment_μB": 0.0}, "jump_Å": 2.48, "neighbours_left_behind": 6, "other_atoms_that_moved_over_1_Å": [], "band": [[0.0, 0.0], [0.3, 0.18], [0.8, 0.43], [1.5, 0.5], [1.9, 0.36], [2.4, 0.13], [2.5, 0.09]], "band's_warnings": ["neb_electronic_states"], "moved_with_spin": true, "rise_in_the_cell's_pressure_from_start_to_top_GPa": -0.72, "estimated_change_at_a_relaxed_volume_eV": {"barrier": -0.02}}}, {"hop": 3, "cell": 2, "between_sites_of": "Ru", "barrier_eV": {"r²SCAN": 0.33, "PBEsol": 0.36, "RPBE": 0.33}, "end_over_start_eV": {"r²SCAN": -0.15, "PBEsol": -0.09, "RPBE": -0.14}, "substitution_energy_eV": {"r²SCAN": -1.08, "PBEsol": -1.03, "RPBE": -0.98}, "binding_to_the_vacancy_eV": {"r²SCAN": -0.17, "PBEsol": -0.13, "RPBE": -0.15}, "activation_over_the_host's_own_atom_eV": {"r²SCAN": -0.16, "PBEsol": -0.16, "RPBE": -0.14}, "barrier_of_the_host's_own_atom_eV": {"r²SCAN": 0.67, "PBEsol": 0.65, "RPBE": 0.62}, "vacancy's_formation_energy_with_no_guest_eV": {"r²SCAN": 1.16, "PBEsol": 1.36, "RPBE": 1.12}, "log10_of_the_hop's_rate_per_s": {"100 °C": {"r²SCAN": 8.4, "PBEsol": 8.0, "RPBE": 8.5, "spread": 0.5}, "400 °C": {"r²SCAN": 10.7, "PBEsol": 10.4, "RPBE": 10.7, "spread": 0.3}}, "in_r²SCAN": {"with_no_vacancy": {"distance_from_the_site_Å": 0.2, "neighbours": {"P": {"count": 2, "shortest_Å": 2.41, "mean_Å": 2.58}, "Ru": {"count": 12, "shortest_Å": 2.54, "mean_Å": 2.86}}, "charge_e": 1.2, "volume_Å³": 9.6, "moment_μB": 0.0}, "at_the_start": {"neighbours": {"P": {"count": 2, "shortest_Å": 2.39, "mean_Å": 2.56}, "Ru": {"count": 11, "shortest_Å": 2.53, "mean_Å": 2.9}}, "charge_e": 1.18, "volume_Å³": 10.2, "moment_μB": 0.0}, "at_the_top": {"neighbours": {"P": {"count": 2, "shortest_Å": 2.43, "mean_Å": 2.49}, "Ru": {"count": 8, "shortest_Å": 2.36, "mean_Å": 2.71}}, "charge_e": 1.19, "volume_Å³": 9.8, "moment_μB": 0.0}, "moving_most_across_the_top": "the guest", "at_the_end": {"neighbours": {"P": {"count": 3, "shortest_Å": 2.35, "mean_Å": 2.5}, "Ru": {"count": 9, "shortest_Å": 2.39, "mean_Å": 2.8}}, "charge_e": 1.17, "volume_Å³": 9.3, "moment_μB": 0.0}, "jump_Å": 2.28, "neighbours_left_behind": 8, "other_atoms_that_moved_over_1_Å": ["P 1.1"], "band": [[0.0, 0.0], [0.4, 0.05], [0.9, 0.2], [1.5, 0.24], [1.6, 0.28], [2.0, 0.13], [2.2, -0.02], [2.3, -0.07]], "moved_with_spin": false, "rise_in_the_cell's_pressure_from_start_to_top_GPa": 0.12, "estimated_change_at_a_relaxed_volume_eV": {"barrier": 0.01}}}, {"hop": 4, "cell": 3, "between_sites_of": "Ru", "barrier_eV": {"r²SCAN": 0.58, "PBEsol": 0.49, "RPBE": 0.55}, "end_over_start_eV": {"r²SCAN": -0.77, "PBEsol": -0.92, "RPBE": -0.77}, "substitution_energy_eV": {"r²SCAN": -1.1, "PBEsol": -1.04, "RPBE": -0.99}, "binding_to_the_vacancy_eV": {"r²SCAN": 0.1, "PBEsol": 0.1, "RPBE": 0.08}, "activation_over_the_host's_own_atom_eV": {"r²SCAN": -0.51, "PBEsol": -0.52, "RPBE": -0.5}, "barrier_of_the_host's_own_atom_eV": {"r²SCAN": 1.0, "PBEsol": 0.92, "RPBE": 0.97}, "vacancy's_formation_energy_with_no_guest_eV": {"PBEsol": 1.84, "RPBE": 1.46}, "log10_of_the_hop's_rate_per_s": {"100 °C": {"r²SCAN": 5.1, "PBEsol": 6.2, "RPBE": 5.5, "spread": 1.1}, "400 °C": {"r²SCAN": 8.8, "PBEsol": 9.5, "RPBE": 9.0, "spread": 0.7}}, "in_r²SCAN": {"with_no_vacancy": {"distance_from_the_site_Å": 0.3, "neighbours": {"P": {"count": 2, "shortest_Å": 2.48, "mean_Å": 2.69}, "Ru": {"count": 11, "shortest_Å": 2.34, "mean_Å": 2.74}}, "charge_e": 1.19, "volume_Å³": 9.1, "moment_μB": 0.0}, "at_the_start": {"neighbours": {"P": {"count": 2, "shortest_Å": 2.47, "mean_Å": 2.55}, "Ru": {"count": 10, "shortest_Å": 2.35, "mean_Å": 2.8}}, "charge_e": 1.22, "volume_Å³": 9.8, "moment_μB": 0.0, "cell's_moment_μB": 0.4}, "at_the_top": {"neighbours": {"P": {"count": 2, "shortest_Å": 2.55, "mean_Å": 2.55}, "Ru": {"count": 8, "shortest_Å": 2.33, "mean_Å": 2.79}}, "charge_e": 1.21, "volume_Å³": 10.2, "moment_μB": 0.0}, "moving_most_across_the_top": "the guest", "at_the_end": {"neighbours": {"P": {"count": 2, "shortest_Å": 2.83, "mean_Å": 2.91}, "Ru": {"count": 10, "shortest_Å": 2.42, "mean_Å": 2.7}}, "charge_e": 1.22, "volume_Å³": 9.5, "moment_μB": 0.0}, "jump_Å": 2.16, "neighbours_left_behind": 6, "other_atoms_that_moved_over_1_Å": [], "band": [[0.0, 0.0], [0.1, 0.03], [0.1, 0.04], [0.4, 0.09], [1.0], [1.5, 0.04], [2.0], [2.1, -0.88], [2.1, -0.85], [2.1, -0.84], [2.2, -0.86]], "moved_with_spin": true, "rise_in_the_cell's_pressure_from_start_to_top_GPa": -0.3, "estimated_change_at_a_relaxed_volume_eV": {"barrier": -0.01}}}], "run_times": ["r²SCAN relaxations and elastic bands in our DFT code, for a hop into a vacancy, 4 runs (99 atoms): 25 to 40 s each on one H200.", "searches for lower electronic states, and single points in r²SCAN, PBEsol and RPBE, in our DFT code, 6 runs (99 to 100 atoms): 35 to 132 s each on one H200.", "a search for paths on the learned potential PET-MAD-S 1.6, 4 runs (99 atoms): 300 to 495 s each on 4 vCPUs (AMD EPYC, Intel Xeon).", "r²SCAN relaxations and elastic bands in our DFT code, for a hop into a vacancy, 4 runs (99 atoms): 46 to 84 s each on one H100.", "searches for lower electronic states, and single points in r²SCAN, PBEsol and RPBE, in our DFT code, 9 runs (99 to 100 atoms): 36 to 104 s each on one H100.", "r²SCAN relaxations in our DFT code, of a guest on the host's site, 4 runs (100 atoms): 220 to 400 s each on 8 vCPUs (AMD EPYC 9755, Intel Xeon).", "r²SCAN relaxation of an element's crystal in our DFT code, 2 runs (1 to 2 atoms): 10 to 12 s each on 8 vCPUs (AMD EPYC).", "PBEsol relaxation of an element's crystal in our DFT code, 2 runs (1 to 2 atoms): 8 to 9 s each on 8 vCPUs (AMD EPYC).", "RPBE relaxation of an element's crystal in our DFT code, 2 runs (1 to 2 atoms): 8 s each on 8 vCPUs (AMD EPYC)."]}